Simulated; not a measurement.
{"formula": "Tl2IrI2Br4", "space_group": "C2/m", "property": "refractive index and optical absorption", "method": {"name": "r²SCAN+rVV10 by independent particles, moved to HSE06's gap, without excitons, local fields, phonons or spin–orbit coupling", "program": "dft", "known_error": "We have no test on magnets, and in our tests on 54 other crystals with direct gaps over 1.2 eV, it missed the refractive index measured below the gap by 3% on average."}, "notes": ["Spin–orbit coupling, which is left out, may change the gap and this spectrum.", "The onsets share the error of HSE06's gap. We have no test on such magnets, and in our tests on 44 magnetic insulators of 3d metals HSE06 missed the measured gap by 0.7 eV on average.", "The remaining notes are on the crystal's structure and ground state.", "The ground state's band edges weren't searched for again with spin–orbit coupling, so its gap with that may be too wide. The ground state's two gaps alone don't show whether spin–orbit coupling has inverted the bands.", "r²SCAN+rVV10 can choose the wrong magnetic order, or give one to a crystal that really has none."], "caution": "Some of these results are doubtful; see the notes after them.", "values": {"refractive_index_at_long_wavelengths": 2.95, "electronic_permittivity": 8.68, "refractive_index_at_589_nm": 2.45, "refractive_index_at_589_nm_by_polarisation": {"at 6° from c": 2.25, "at 31° from b": 2.47, "at 34° from a": 2.62}, "birefringence_at_long_wavelengths": 0.887, "birefringence_at_589_nm": 0.366, "abbe_number": null, "onset_of_direct_absorption_at_1_per_μm_eV": 0.9, "onset_above_band_gap_eV": 0.12, "onset_of_direct_absorption_at_10_per_μm_eV": 0.98, "direct_absorption_at_589_nm_per_μm": 8.2, "efficiency_of_an_ideal_solar_cell_0.5_μm_thick_by_direct_absorption_percent": 23.8}, "structure": {"cell": {"a": 11.938, "b": 7.286, "c": 6.504, "beta": 96.29}, "sites": [["Tl", "4i", 0.3717, 0, 0.2473], ["Ir", "2a", 0, 0, 0], ["I", "4i", 0.1131, 0, 0.6759], ["Br", "8j", 0.1252, 0.2463, 0.1672]], "relaxed_in": "r²SCAN+rVV10", "starting_structure": "a calculated one from the Alexandria database"}, "ground_state": {"method": "r²SCAN+rVV10", "program": "dft", "energy_above_hull_meV_per_atom": 47, "magnetic_order": "antiferromagnetic"}, "notes_on_the_results": {"notes": ["Every transition is moved up by 0.58 eV, which makes the least direct gap 0.89 eV, as in HSE06. The band gap in HSE06 is 0.78 eV, and without phonons nothing is absorbed between the two.", "The transition across r²SCAN+rVV10's least direct gap is weak: its Kane energy 2|p|²/m is 0.01 eV, as a mean over polarisations. The first transition at that point whose mean Kane energy is 1 eV or more lies 3.00 eV higher. But absorption is strong just above that gap, so the transition across the least direct gap doesn't describe the edge.", "The polarisations' onsets lie close together: their spread, from where one reaches 1 per μm to where all do, is 0.06 eV.", "Up to 8 eV, the mean ε₂, smoothed by 0.1 eV, has peaks of 11 at 1.1 eV, 3.1 at 2.9 eV and 7.5 at 5.7 eV.", "Light of 589 nm lies above the direct gap, so the index there is the real part of a complex one, which we haven't tested and which can change fast with the wavelength. The mean index rises by 0.0974 from 656 to 486 nm, for an Abbe number of 14.9, which doesn't count, since the crystal absorbs at or near those wavelengths.", "Sunlight (AM1.5G) offers 55.6 mA/cm² above the band gap of 0.78 eV, of which a film 500 nm thick on a mirror, with no reflection at its front, absorbs 51.8 by direct transitions. With only the radiative loss of a perfect absorber with that gap, a film's efficiency would be 23.8%. That is as uncertain as the absorption near the edge.", "The shift exceeds the gap that it corrects, so the strength of the absorption near the edge is uncertain. Where that absorption is strong, the index is uncertain too, even at long wavelengths. In a magnet one shift for all transitions is crude, and those within an ion's own shell, which colour many such crystals, are missing. Its magnetic order, with its orbitals, has less symmetry than the given structure, and so adds to any difference between polarisations. Domains, or warmth, would average that part out. Local fields would lower the index and the absorption most for light polarised perpendicular to its layers. In our tests on four layered semiconductors, that index less the one within the layers was 0.2 to 0.6 too high, so a large birefringence may be half the real one, and a small one many times too small or of the wrong sign. With Tl, spin–orbit coupling could lower the edge by anything from almost nothing to about 1.2 eV, and no value from this spectrum is corrected for that. If p, d or f levels of Tl, Ir and I form a band edge, spin–orbit coupling mixes them, which can brighten a weak or forbidden transition, though not one that parity forbids.", "The remaining notes are on the crystal's structure and ground state.", "In its magnetic order, a distortion strains the crystal by up to 0.3% and shifts atoms by up to 0.02 Å, which is averaged out in the structure that is given.", "In r²SCAN+rVV10, a gap as narrow as this crystal's is often half the real one, or less."]}, "run_times": {"this_property": ["HSE06 single point with band energies, 2 runs (36 atoms, 8 k-points, spin-polarised): 2.6 min (bands at 3 k-points) and 5.3 min (bands at 14 k-points) on 32 vCPUs (Intel Xeon).", "PBEsol+U single point (36 atoms, 3 k-points, spin-polarised): 20 s on 4 vCPUs (Intel Xeon).", "HSE06 single point (36 atoms, 8 k-points, spin-polarised): 2.6 min on 32 vCPUs (Intel Xeon).", "r²SCAN+rVV10 single point with independent-particle optics (36 atoms, 96 k-points, 425 bands, k·p interpolation between the k-points, spin-polarised): 19 min on 16 vCPUs (Intel Xeon).", "r²SCAN+rVV10 single point with independent-particle optics (36 atoms, 96 k-points, 1 k-point for the optics, 67 empty bands, spin-polarised): 7.5 min on 16 vCPUs (Intel Xeon).", "Together these used 13 vCPU-hours."]}}